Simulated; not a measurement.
{"formula": "Rb2HfTeS2", "space_group": "Cmcm", "property": "spin–orbit splittings at the band edges", "method": {"name": "r²SCAN with spin–orbit coupling", "program": "dft", "known_error": "In our tests on 11 semiconductors with no atom heavier than tellurium, r²SCAN's split-off energies were typically 5% under the measured ones (in Carrier and Wei, arXiv:cond-mat/0403409), while its gaps are usually too narrow, and its spin splittings have had only one test against measurement (Sakano et al., arXiv:1205.3005)."}, "notes": ["The bands, and so the gap, were made self-consistent with spin–orbit coupling, with no atom moved.", "The crystal has an inversion, which with time reversal keeps every level twofold, so no band's spins are split.", "Coordinates of k are in the reciprocal axes of the conventional cell.", "The remaining notes are on the crystal's structure and ground state.", "The gap in r²SCAN+rVV10 is typically 20 to 30% too narrow, by our tests."], "structure": {"cell": {"a": 11.993, "b": 9.563, "c": 6.79}, "sites": [["Rb", "8g", 0.1664, 0.1834, 0.25], ["Hf", "4c", 0, 0.5712, 0.25], ["Te", "4c", 0, 0.8534, 0.25], ["S", "8e", 0.3585, 0, 0]], "relaxed_in": "r²SCAN+rVV10", "starting_structure": "a guess, made by putting other elements into another crystal's structure, and relaxing or resizing it with learned potentials"}, "values": {"r²SCAN_gap_without_the_coupling_eV": 1.74, "r²SCAN_gap_with_the_coupling_eV": 1.7, "valence_top_at": "zone-boundary point k = (1, 0, 0)", "conduction_bottom_at": "zone-boundary point k = (1, 0, 0)", "valence_spin_splitting_meV": 0, "valence_spin_splitting_coefficient_α_eV_Å": 0, "conduction_spin_splitting_meV": 0, "conduction_spin_splitting_coefficient_α_eV_Å": 0}, "ground_state": {"method": "r²SCAN+rVV10", "program": "dft", "energy_above_hull_meV_per_atom": 0, "magnetic_order": "none"}, "notes_on_the_results": {"notes": ["Without the coupling, neither edge is a threefold level that lies clear of the other bands, so no split-off energy is given."]}, "run_times": {"this_property": ["r²SCAN single point, 2 runs (12 atoms): 10 s (24 k-points) and 22 s (96 k-points) on 4 vCPUs (Intel Xeon).", "r²SCAN single point with band energies (12 atoms, 24 k-points, bands at 56 k-points): 11 s on 16 vCPUs (Intel Xeon).", "r²SCAN single point with band energies (12 atoms, 24 k-points, bands at 4 k-points): 10 s on 4 vCPUs (Intel Xeon).", "r²SCAN+SOC single point with band energies (12 atoms, 24 k-points, with a search for the band edges over many further k-points): 19 s on 16 vCPUs (Intel Xeon).", "Together these used 11 vCPU-minutes."]}}